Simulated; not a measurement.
{"formula": "Mg2GaVN4", "space_group": "Pmn2_1", "property": "electric field gradients and quadrupole couplings", "method": {"name": "r²SCAN", "program": "dft", "known_error": "In our tests on 74 crystals, 83 quadrupole couplings of various elements lay typically 10% from the measured ones, and within 25% four times in five, though small ones can be far off."}, "notes": ["The gradients are for atoms at rest. Vzz is the tensor's principal value of largest size. A coupling is the size of eQVzz/h, for the isotope's tabulated quadrupole moment Q (Stone, IAEA, INDC(NDS)-0833, 2021). A site's number counts its element's sites in the structure's order.", "The remaining notes are on the crystal's structure and ground state.", "The gap in r²SCAN is typically 20 to 30% too narrow, by our tests."], "values": {"sites": {"Mg": {"Vzz_1e21_V_per_m2": -0.98, "asymmetry": 0.35, "isotope": "25Mg", "quadrupole_coupling_size_MHz": 4.74, "highest_NQR_line_MHz": 1.39}, "Ga": {"Vzz_1e21_V_per_m2": 1.93, "asymmetry": 0.6, "Vzz_axis": "at 67° to its shortest bond (to N)", "isotope": "69Ga", "quadrupole_coupling_size_MHz": 7.98, "highest_NQR_line_MHz": 4.22}, "V": {"Vzz_1e21_V_per_m2": 3.03, "asymmetry": 0.63, "isotope": "51V", "quadrupole_coupling_size_MHz": 3.82, "highest_NQR_line_MHz": 0.783}, "N1": {"Vzz_1e21_V_per_m2": 2.43, "asymmetry": 0.45, "isotope": "14N", "quadrupole_coupling_size_MHz": 1.2, "highest_NQR_line_MHz": 1.04}, "N2": {"Vzz_1e21_V_per_m2": 2.44, "asymmetry": 0.54, "isotope": "14N", "quadrupole_coupling_size_MHz": 1.21, "highest_NQR_line_MHz": 1.07}, "N3": {"Vzz_1e21_V_per_m2": 2.83, "asymmetry": 0.17, "isotope": "14N", "quadrupole_coupling_size_MHz": 1.4, "highest_NQR_line_MHz": 1.11}}}, "structure": {"cell": {"a": 6.43, "b": 5.715, "c": 5.151}, "sites": [["Mg", "4b", 0.2495, 0.1711, 0], ["Ga", "2a", 0, 0.3408, 0.4946], ["V", "2a", 0, 0.6642, 0.9921], ["N", "2a", 0, 0.3711, 0.1166], ["N", "2a", 0, 0.6503, 0.6464], ["N", "4b", 0.2395, 0.8167, 0.0913]], "relaxed_in": "r²SCAN", "starting_structure": "a calculated one from the Alexandria database"}, "ground_state": {"method": "r²SCAN", "program": "dft", "energy_above_hull_meV_per_atom": 31, "magnetic_order": "none"}, "notes_on_the_results": {"notes": ["By Löwdin's projections, Ga's p orbital along the axis of Vzz holds 0.54 electrons, and the two across it 0.54 each on average. These counts move charge from anions to cations, so they compare only between sites with like neighbours, and to about 0.03 electron. In our tests an imbalance of under 0.2 electron followed the gradient poorly."]}, "run_times": {"this_property": ["r²SCAN single point with electric field gradients (16 atoms, 200 k-points): 18 s on 4 vCPUs (AMD EPYC).", "r²SCAN single point (16 atoms, 200 k-points): 30 s on 4 vCPUs (AMD EPYC).", "Together these used 3.2 vCPU-minutes."]}}